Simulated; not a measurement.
{"formula": "Sc3Zr3RuTe2", "space_group": "P-62m", "property": "electric field gradients and quadrupole couplings", "method": {"name": "r²SCAN", "program": "dft", "known_error": "In our tests on 74 crystals, 83 quadrupole couplings of various elements lay typically 10% from the measured ones, and within 25% four times in five, though small ones can be far off."}, "notes": ["The gradients are for atoms at rest. Vzz is the tensor's principal value of largest size. A coupling is the size of eQVzz/h, for the isotope's tabulated quadrupole moment Q (Stone, IAEA, INDC(NDS)-0833, 2021).", "Spin–orbit coupling is left out, which can move the gradients at and beside Te. In our tests it moved some heavy elements' by next to nothing, and Bi's in Bi₂Se₃ by over half."], "caution": "Some of these results are doubtful; see the notes after them.", "structure": {"cell": {"a": 7.742, "c": 3.703}, "sites": [["Sc", "3f", 0.2394, 0, 0], ["Zr", "3g", 0.5982, 0, 0.5], ["Ru", "1b", 0, 0, 0.5], ["Te", "2c", "1/3", "2/3", 0]], "relaxed_in": "r²SCAN", "starting_structure": "a calculated one from the Open Quantum Materials Database"}, "values": {"sites": {"Sc": {"Vzz_1e21_V_per_m2": -1.76, "asymmetry": 0.03, "Vzz_axis": "along c", "isotope": "45Sc", "quadrupole_coupling_size_MHz": 9.39, "highest_NQR_line_MHz": 2.01}, "Zr": {"Vzz_1e21_V_per_m2": 4.97, "asymmetry": 0.83, "isotope": "91Zr", "quadrupole_coupling_size_MHz": 21.2, "highest_NQR_line_MHz": 5.76}, "Ru": {"Vzz_1e21_V_per_m2": 5.19, "asymmetry": 0.0, "isotope": "101Ru", "quadrupole_coupling_size_MHz": 57.8, "highest_NQR_line_MHz": 17.3}, "Te": {"Vzz_1e21_V_per_m2": -7.29, "asymmetry": 0.0}}}, "ground_state": {"method": "r²SCAN", "program": "dft", "energy_above_hull_meV_per_atom": 83, "magnetic_order": "none"}, "notes_on_the_results": {"notes": ["At Zr, Ru and Te, a coarser mesh of k-points may change the gradient by up to a quarter, or by 0.04 × 10²¹ V/m² where it is small.", "Where the asymmetry is near 1, Vzz's sign and axis say little."]}, "run_times": {"this_property": ["r²SCAN single point with electric field gradients (9 atoms, 2,662 k-points): 29 s on 16 vCPUs (Intel Xeon).", "r²SCAN single point with electric field gradients (9 atoms, 1,377 k-points): 89 s on 4 vCPUs (Intel Xeon).", "Together these used 14 vCPU-minutes."]}}